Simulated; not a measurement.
{"formula": "LaPa3N6", "space_group": "P2_1/m", "property": "electric field gradients and quadrupole couplings", "method": {"name": "r²SCAN", "program": "dft", "known_error": "In our tests on 74 crystals, 83 quadrupole couplings of various elements lay typically 10% from the measured ones, and within 25% four times in five, though small ones can be far off."}, "notes": ["The gradients are for atoms at rest. Vzz is the tensor's principal value of largest size. A coupling is the size of eQVzz/h, for the isotope's tabulated quadrupole moment Q (Stone, IAEA, INDC(NDS)-0833, 2021). A site's number counts its element's sites in the structure's order. The gradients are calculated with harder PAW data than usual, which can change the gradients at elements other than Pa by about a tenth.", "Spin–orbit coupling is left out, which can move the gradients at and beside Pa. In our tests it moved some heavy elements' by next to nothing, and Bi's in Bi₂Se₃ by over half.", "The remaining notes are on the crystal's structure and ground state.", "Few compounds of Pa have been made, so a missing competing phase is likelier than usual.", "The gap in r²SCAN is typically 20 to 30% too narrow, by our tests."], "caution": "Some of these results are doubtful; see the notes after them.", "structure": {"cell": {"a": 9.325, "b": 3.596, "c": 9.418, "beta": 105.4}, "sites": [["La", "2e", 0.0723, 0.25, 0.1861], ["Pa", "2e", 0.17, 0.25, 0.5842], ["Pa", "2e", 0.4719, 0.25, 0.3227], ["Pa", "2e", 0.6819, 0.25, 0.0213], ["N", "2e", 0.1277, 0.25, 0.9385], ["N", "2e", 0.4024, 0.25, 0.5468], ["N", "2e", 0.4509, 0.25, 0.0807], ["N", "2e", 0.6919, 0.25, 0.7792], ["N", "2e", 0.7313, 0.25, 0.2812], ["N", "2e", 0.9283, 0.25, 0.5804]], "relaxed_in": "r²SCAN", "starting_structure": "a calculated one from the Alexandria database"}, "values": {"sites": {"La": {"Vzz_1e21_V_per_m2": 5.47, "asymmetry": 0.63, "isotope": "139La", "quadrupole_coupling_size_MHz": 27.2, "highest_NQR_line_MHz": 5.6}, "Pa1": {"Vzz_1e21_V_per_m2": 74.8, "asymmetry": 0.03, "Vzz_axis": "at 70° to its shortest bond (to N)"}, "Pa2": {"Vzz_1e21_V_per_m2": 41.7, "asymmetry": 0.48, "Vzz_axis": "along a"}, "Pa3": {"Vzz_1e21_V_per_m2": 9.02, "asymmetry": 0.81, "Vzz_axis": "at 61° to its shortest bond (to N)"}, "N1": {"Vzz_1e21_V_per_m2": 0.88, "asymmetry": 0.53, "isotope": "14N", "quadrupole_coupling_size_MHz": 0.437, "highest_NQR_line_MHz": 0.386}, "N2": {"Vzz_1e21_V_per_m2": 0.87, "asymmetry": 0.59, "isotope": "14N", "quadrupole_coupling_size_MHz": 0.432, "highest_NQR_line_MHz": 0.388}, "N3": {"Vzz_1e21_V_per_m2": 0.37, "asymmetry": 0.05, "isotope": "14N", "quadrupole_coupling_size_MHz": 0.185, "highest_NQR_line_MHz": 0.141}, "N4": {"Vzz_1e21_V_per_m2": -1.36, "asymmetry": 0.92, "isotope": "14N", "quadrupole_coupling_size_MHz": 0.671, "highest_NQR_line_MHz": 0.658}, "N5": {"Vzz_1e21_V_per_m2": 2.09, "asymmetry": 0.03, "isotope": "14N", "quadrupole_coupling_size_MHz": 1.04, "highest_NQR_line_MHz": 0.785}, "N6": {"Vzz_1e21_V_per_m2": -1.93, "asymmetry": 0.42, "isotope": "14N", "quadrupole_coupling_size_MHz": 0.956, "highest_NQR_line_MHz": 0.817}}}, "ground_state": {"method": "r²SCAN", "program": "dft", "energy_above_hull_meV_per_atom": 0, "magnetic_order": "none"}, "notes_on_the_results": {"notes": ["Where the asymmetry is near 1, Vzz's sign and axis say little."]}, "run_times": {"this_property": ["r²SCAN single point with electric field gradients (20 atoms, 120 k-points, 800 eV cutoff): 86 s on 16 vCPUs (Intel Xeon)."]}}